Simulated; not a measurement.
{"formula": "CuFeS2", "space_group": "I-42d", "property": "the electronic and static permittivities, Born charges and optical vibrations at Γ", "method": {"name": "the dielectric response, starting from the crystal as relaxed in RPBE", "program": "our DFT code", "as_run": ["Our DFT code calculated the response to a field and the vibrations at Γ by perturbation theory in RPBE, for the relaxed crystal, in its magnetic order. The k-mesh may be coarse for the vibrations. It wasn't refined further, since a small error in their forces would change the static permittivity by under 4%."], "in_general": "Perturbation theory gives the electronic permittivity and, except in most magnets, the Born charges. Where it can't take the ground state's functional, another stands in. Harmonic vibrations give the ions' part. Against measurements, r²SCAN's electronic permittivity was typically 5% off (HSE06's 2%), at worst 31% high or 66% low, and the top frequency 3%. Across 120 crystals, r²SCAN's static permittivity was typically 4% off below 20, and 21% above. Our DFT code gives the electrons' response and force constants. A repeat uses VASP. Our own scripts take slopes where runs give only forces or Berry phases, impose symmetry and sum rules, find the modes, and apply Gonze and Lee's formulas.", "caveats": ["In our tests r²SCAN's ε∞ was 7% above measurement in GaAs, but 29% in Cu₂O, whose band edge has d states.", "The ground state's runs didn't search the filling of the open d or f shell, so a state of lower energy, perhaps with a gap, may have been missed."]}, "caution": "Some of these results are doubtful; see the notes after them.", "structure": {"cell": {"a": 5.338, "c": 10.537}, "sites": [["Cu", "4a", 0, 0, 0], ["Fe", "4b", 0, 0, 0.5], ["S", "8d", 0.2599, 0.25, 0.125]], "relaxed_in": "RPBE", "starting_structure": "a measured one from the Crystallography Open Database"}, "values": {"electronic_permittivity": null, "static_permittivity": null, "refractive_index": null, "birefringence": null, "lowest_optical_vibration_at_Γ_in_cm⁻¹": null, "highest_vibration_at_Γ_without_the_longitudinal_shift_in_cm⁻¹": null, "highest_vibration_at_Γ_with_the_longitudinal_shift_in_cm⁻¹": null}, "notes_on_the_results": {"notes": ["Our DFT code calculated the response to a field and the vibrations at Γ by perturbation theory in RPBE, for the relaxed crystal, in its magnetic order. The k-mesh may be coarse for the vibrations. It wasn't refined further, since a small error in their forces would change the static permittivity by under 4%.", "This tool's values are printed only as calculated, and are too unsure to count as results. In RPBE the gap is only 0.10 eV, which is under the limit that we set for relying on the response to a field.", "Electronic permittivity ε∞, with the ions held: 24.78 in the plane of a and b and 27.06 along c, with a mean of 25.54. Well below the gap and above the vibrations, the mean gives a refractive index of 5.054, and the birefringence is 0.223, with the higher index for a field along c. In RPBE, whose gaps are usually too narrow, the least direct gap is only 0.40 eV, so the index and the figures that follow from it may be too large. In our tests r²SCAN's ε∞ was 7% above measurement in GaAs, but 29% in Cu₂O, whose band edge has d states.", "Born charges in e, as means over directions: Cu +0.83, Fe +3.24, S −2.04 (principal values −3.51, −1.91 and −0.70).", "Static permittivity, with the ions free and the cell held: 29.0 in the plane of a and b and 31.1 along c, with a mean of 29.7. Of the 4.15 that the ions add to the mean, 1.21 comes from the vibration at 290 cm⁻¹ (kinetic energy 60% S and 39% Fe), 1.10 from that at 322 cm⁻¹ (69% S and 31% Fe) and 0.95 from that at 336 cm⁻¹ (72% S and 28% Fe). The lowest vibration that adds 0.1 or more is at 79 cm⁻¹ (77% Cu and 17% S), and adds 0.12. The polar vibrations' mean frequency, weighted by what each adds and taken over inverse squares, is 220 cm⁻¹.", "Optical vibrations at Γ, without the longitudinal shift, in cm⁻¹: 79* (×2), 89, 90*, 104* (×2), 167* (×2), 179, 238*, 240* (×2), 263, 272, 290* (×2), 307, 310, 322* (×2), 336*. Those marked * are infrared-active. The lowest one's kinetic energy is 77% Cu and 17% S, and the highest one's 72% S and 28% Fe. With the field that a long polar wave brings, the highest frequency in any direction is 354 cm⁻¹."], "on_the_method": {"caveats": ["This tool's values are printed only as calculated, and are too unsure to count as results.", "In RPBE, whose gaps are usually too narrow, the least direct gap is only 0.40 eV, so the index and the figures that follow from it may be too large."]}}, "run_times": {"this_calculation": ["Our DFT code, RPBE DFPT Γ-point phonons, permittivity and Born charges with their ground state (8 atoms, 245 k-points, 768-point k-mesh for the field's response in a reduced basis, spin-polarised): 8.1 min on 16 vCPUs (AMD EPYC)."]}}